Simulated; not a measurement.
{"formula": "PtAuZn6", "space_group": "R-3m", "property": "plasma frequency and Fermi velocity", "method": {"name": "r²SCAN", "program": "The DFT code and BoltzTraP2 26.3.1", "known_error": "In our tests on 28 metals, its plasma frequencies missed the measured ones by 13% in the median and were mostly too high, most of all in the magnets Fe and FeSn, at 1.7 and 2.6 times the measured."}, "notes": ["BoltzTraP2 interpolated the bands from 213 irreducible k-points. The sums over the Fermi surface are at 300 K, without spin–orbit coupling. The plasma frequency is Drude's, unscreened. All electrons are taken to have one mean free path λ, which isn't calculated. Correlations that make electrons heavier are left out."], "values": {"plasma_frequency_eV": 8.48, "rms_fermi_velocity_1e5_m_per_s": 13.6, "resistivity_times_mean_free_path_1e-16_ohm_m2": 9.4, "lowest_plasma_frequency_eV": 8.22, "highest_plasma_frequency_eV": 8.61, "resistivity_times_mean_free_path_along_best_axis_1e-16_ohm_m2": 9.07, "resistivity_times_mean_free_path_along_worst_axis_1e-16_ohm_m2": 10.2}, "structure": {"cell": {"a": 4.334, "c": 21.331}, "sites": [["Pt", "3a", 0, 0, 0], ["Au", "3b", 0, 0, 0.5], ["Zn", "6c", 0, 0, 0.1232], ["Zn", "6c", 0, 0, 0.2522], ["Zn", "6c", 0, 0, 0.3738]], "relaxed_in": "r²SCAN", "starting_structure": "a calculated one from the Alexandria database"}, "ground_state": {"method": "r²SCAN", "program": "dft", "energy_above_hull_meV_per_atom": 84, "magnetic_order": "none"}, "notes_on_the_results": {"notes": ["The plasma frequency is 8.61 eV in the ab plane and 8.22 along c, with a root mean square of 8.48. On their own k-mesh, these sums have 0.22 states per eV and atom at the Fermi level.", "The resistivity times λ is 9.07 × 10⁻¹⁶ Ω m² in the ab plane and 10.2 along c, with a harmonic mean of 9.40."]}, "run_times": {"this_property": ["r²SCAN single point with band energies (8 atoms, 500 k-points, bands at 88 k-points): 19 s on 4 vCPUs (Intel Xeon).", "r²SCAN single point with band energies, 2 runs (8 atoms, 500 k-points): 7 s (bands at 213 k-points) and 17 s (bands at 320 k-points) on 16 vCPUs.", "BoltzTraP2, band interpolation and Boltzmann transport, 2 runs (8 atoms, 5 bands): 16 s (213 irreducible k-points) and 18 s (88 irreducible k-points) on 4 vCPUs (AMD EPYC).", "Together these used 9.9 vCPU-minutes."]}}